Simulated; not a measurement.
{"formula": "MoSi2", "space_group": "I4/mmm", "property": "dilute substitutional solute", "of": {"solute": "Ba"}, "method": {"name": "r²SCAN supercell, relaxed in a fixed cell and corrected for its strain", "program": "dft", "known_error": "In pure non-magnetic metals, plain r²SCAN missed 22 measured heats of solution by 0.13 eV on average and up to 0.5, 32 changes of volume by 0.6 Å³ and up to 3.8, with transition metals' the worst, and 18 bindings with a vacancy by 0.07 eV and up to 0.2, and all three heats at saturation were 0.3 to 0.7 eV too high; no compound was checked."}, "notes": ["One atom of Ba took the place of one of Si or Mo in a supercell of 60 atoms that repeats every 10.1 Å, and the atoms were relaxed in the fixed cell. Each of two unlike sites was calculated.", "No site between the atoms was calculated. Each relaxation kept its starting symmetry, so a lower form with less would have been missed. Zero-point motion and the entropy of vibrations are left out."], "caution": "Some of these results are doubtful; see the notes after them.", "values": {"replaces": "Si", "heat_of_solution_from_its_element_eV": 6.64, "chemical_potential_of_the_replaced_atom_for_that_heat_from_its_element_eV": -0.55, "heat_of_solution_at_saturation_eV": 7.14, "change_of_volume_Å3_per_solute_atom": 20.6, "strongest_binding_with_a_neighbouring_vacancy_that_is_not_rare_at_that_chemical_potential_eV": null}, "structure": {"cell": {"a": 3.202, "c": 7.819}, "sites": [["Mo", "2a", 0, 0, 0], ["Si", "4e", 0, 0, 0.3353]], "relaxed_in": "r²SCAN", "starting_structure": "a measured one from the Crystallography Open Database"}, "ground_state": {"method": "r²SCAN", "program": "dft", "energy_above_hull_meV_per_atom": 0, "magnetic_order": "none"}, "notes_on_the_results": {"notes": ["With a vacancy of Si at 2.63 Å, a check fails. The electrons or holes that it frees crowd the bands of so small a supercell, which can make its energy far too high. So any figure below for the binding energy is only as calculated, and doesn't count as a value.", "Its heat of solution on Si is 6.64 eV, counted from bcc Ba (space group Im-3m). That is for the growth of the host that favours the solute most, with a chemical potential, counted from the element at 0 K, of −0.55 eV for Si, in equilibrium with solid Mo₅Si₃ from the Materials Project. It would be 9.61 eV on Mo, in the growth that favours each. So those differences aren't site preferences. In a growth in which the host is poorest in Si, the Ba prefers the site of Si to that of Mo by 4.08 eV. In a growth in which the host is poorest in Mo, the Ba prefers the site of Si to that of Mo by 2.42 eV. At saturation the heat on Si is 7.14 eV, with chemical potentials, counted from the elements at 0 K, of −0.51 eV for Ba and −0.55 eV for Si, in equilibrium with solid BaSi from the Materials Project and solid Mo₅Si₃ from the Materials Project. The higher that is, the less dissolves.", "Relaxing moves the nearest atoms: 5 Si by 0.04 to 0.26 Å outwards; 5 Mo by 0.14 Å outwards on average. By the cell's stress and the host's bulk modulus, each atom of Ba would swell the crystal by 20.6 Å³, or 154% of a mean atom's volume. For the fixed cell's strain, 0.24 eV has been taken off its energy there. For so large a misfit, larger cells changed the heats by up to 0.2 eV in our tests. No moment was put on the solute.", "Its binding energy with a vacancy of Si at 2.63 Å is 2.52 eV, so they attract. There the Ba, which is on Si, moves 0.59 Å towards the empty site, which is 22% of the way. With other neighbours it is 1.50 eV for Si at 2.58 Å and 1.46 eV for Mo at 2.60 Å. Each is counted from the solute and the vacancy in cells of their own, with every cell corrected for its strain. A lone vacancy takes 2.39 eV on Si and 3.61 eV on Mo, in the growth for which the heat of solution is given. A kind that takes over 0.3 eV more than the cheapest is rare, and its binding doesn't count.", "With a vacancy of Mo at 2.62 Å, the Ba moves over half way into the empty site, and the cell lies 4.33 eV under the two apart. That can part into other defects than those two, so it isn't counted as a binding, though it may be bound."]}, "run_times": {"this_property": ["Choice of a supercell: 4 s on 16 vCPUs (Intel Xeon).", "r²SCAN single point, 3 runs (3 atoms, 4,000 k-points): 35 to 55 s each on 4 vCPUs (Intel Xeon), summing to 2.4 min.", "r²SCAN single point, 16 runs: from 20 s (59 atoms, 3×3×3 k-mesh, spin-polarised) to 4.5 min (59 atoms, 200 k-points) on 16 vCPUs (AMD EPYC), summing to 22 min.", "r²SCAN relaxation in a fixed cell, 16 runs (3×3×3 k-mesh): from 12 s (60 atoms, 5 steps) to 75 s (59 atoms, 7 steps) on 16 vCPUs (AMD EPYC), summing to 10 min.", "Together these used 8.6 vCPU-hours.", "Its runs, timed or not, include those on the perfect crystal, but not any shared ones behind its elements' energies and its competing phases."]}}